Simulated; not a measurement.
{"formula": "Rb2NbSBr5", "space_group": "I4mm", "property": "spin–orbit splittings at the band edges", "method": {"name": "r²SCAN with spin–orbit coupling", "program": "dft", "known_error": "In our tests on 11 semiconductors with no atom heavier than tellurium, r²SCAN's split-off energies were typically 5% under the measured ones (in Carrier and Wei, arXiv:cond-mat/0403409), while its gaps are usually too narrow, and its spin splittings have had only one test against measurement (Sakano et al., arXiv:1205.3005)."}, "notes": ["The bands, and so the gap, were made self-consistent with spin–orbit coupling, with no atom moved.", "Coordinates of k are in the reciprocal axes of the conventional cell.", "The remaining notes are on the crystal's structure and ground state.", "The gap of a halide in r²SCAN+rVV10 is typically 25 to 35% too narrow, by our tests."], "caution": "Some of these results are doubtful; see the notes after them.", "structure": {"cell": {"a": 7.296, "c": 10.536}, "sites": [["Rb", "4b", 0, 0.5, 0], ["Nb", "2a", 0, 0, 0.2231], ["S", "2a", 0, 0, 0.0156], ["Br", "2a", 0, 0, 0.4885], ["Br", "8c", 0.2474, 0.2474, 0.2516]], "relaxed_in": "r²SCAN+rVV10", "starting_structure": "a calculated one from the Alexandria database"}, "values": {"r²SCAN_gap_without_the_coupling_eV": 1.43, "r²SCAN_gap_with_the_coupling_eV": 1.34, "valence_top_at": "Γ", "conduction_bottom_at": "zone-boundary point k = (0, 0, 1)", "valence_spin_splitting_meV": 0, "valence_spin_splitting_coefficient_α_eV_Å": "under 0.05", "conduction_spin_splitting_meV": 0, "conduction_spin_splitting_coefficient_α_eV_Å": "under 0.05"}, "ground_state": {"method": "r²SCAN+rVV10", "program": "dft", "energy_above_hull_meV_per_atom": 0, "magnetic_order": "none"}, "notes_on_the_results": {"notes": ["Without the coupling, the valence edge at Γ has three levels within 131 meV. With it, the second pair of levels there lies 50 meV lower than the first, and the third 279 meV lower. The closest fit to one threefold level has a split-off energy of 224 meV. That doesn't count as a value, since without the coupling another level lies only 287 meV beyond them, and may be among those pairs.", "Without the coupling, the conduction edge isn't a threefold level that lies clear of the other bands, so it gets no split-off energy.", "Spins at the valence edge: the band's two branches lie within 1 meV of each other. Near Γ they have no splitting that is linear in k, or one with a coefficient under 0.05 eV Å. The fit gives about 0.009, which is too small to be resolved here.", "Spins at the conduction edge: the band's two branches lie within 1 meV of each other. Near the zone-boundary point k = (0, 0, 1) they have no splitting that is linear in k, or one with a coefficient under 0.05 eV Å. The fit gives about 0.019, which is too small to be resolved here."]}, "run_times": {"this_property": ["r²SCAN single point, 2 runs (9 atoms): 7 s (5×5×5 k-mesh) and 11 s (75 k-points) on 4 vCPUs.", "r²SCAN single point with band energies, 2 runs (9 atoms, 75 k-points): 11 s (bands at 43 k-points) and 15 s (bands at 11 k-points) on 4 vCPUs.", "r²SCAN+SOC single point with band energies (9 atoms, 75 k-points, with a search for the band edges over many further k-points): 22 s on 16 vCPUs (AMD EPYC).", "Together these used 8.8 vCPU-minutes."]}}